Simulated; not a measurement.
{"formula": "LiHfPd6", "space_group": "P4/mmm", "property": "Bader charges", "method": {"name": "r²SCAN, with Bader's analysis of the density", "program": "our DFT code", "known_error": "In our tests on over 100 crystals, our DFT code's and VASP's mean charges of an element differed by 0.01 e in the median, and by about 0.3 e at most, in perchlorates, where our DFT code's match a calculation with all the electrons."}, "notes": ["A Bader charge is not an oxidation state: in a salt it's usually smaller, and in an alloy it also counts how the atoms share the space.", "Our own script averages the atoms' charges, and gives any maximum of the density on a bond between two like atoms of a non-metal or metalloid to those atoms.", "Electrons between the atoms, as in an electride, count as an atom's unless the density has a maximum there.", "The values leave out spin–orbit coupling."], "values": {"mean_charges_e": {"Li": 0.87, "Hf": 1.87, "Pd": -0.46}, "mean_basin_volumes_Å3": {"Li": 3.3, "Hf": 12.1, "Pd": 17.7}}, "structure": {"cell": {"a": 5.605, "c": 3.868}, "sites": [["Li", "1a", 0, 0, 0], ["Hf", "1c", 0.5, 0.5, 0], ["Pd", "2f", 0, 0.5, 0], ["Pd", "4k", 0.2485, 0.2485, 0.5]], "relaxed_in": "r²SCAN", "starting_structure": "a calculated one from the Alexandria database"}, "ground_state": {"method": "r²SCAN", "program": "our DFT code", "energy_above_hull_meV_per_atom": 14, "magnetic_order": "none"}, "run_times": {"this_property": ["Our DFT code, r²SCAN single point with Bader charges (8 atoms, 784 k-points): 41 s on 4 vCPUs (Intel Xeon)."]}}